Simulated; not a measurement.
{"formula": "MnRhZnGa", "space_group": "F-43m", "property": "plasma frequency and Fermi velocity", "method": {"name": "r²SCAN", "program": "The DFT code and BoltzTraP2 26.3.1", "known_error": "In our tests on 28 metals, its plasma frequencies missed the measured ones by 13% in the median and were mostly too high, most of all in the magnets Fe and FeSn, at 1.7 and 2.6 times the measured."}, "notes": ["BoltzTraP2 interpolated the bands from 145 irreducible k-points. The sums over the Fermi surface are at 300 K, without spin–orbit coupling. The plasma frequency is Drude's, unscreened. All electrons are taken to have one mean free path λ, which isn't calculated. Correlations that make electrons heavier are left out.", "These are the figures of the magnetic order that is given, and can change much with that order.", "The remaining notes are on the crystal's structure and ground state.", "r²SCAN can give a metal moments that are too large, or that the real one lacks, and can choose the wrong order."], "structure": {"cell": {"a": 6.033}, "sites": [["Mn", "4a", 0, 0, 0], ["Rh", "4b", 0.5, 0.5, 0.5], ["Zn", "4c", 0.25, 0.25, 0.25], ["Ga", "4d", 0.75, 0.75, 0.75]], "relaxed_in": "r²SCAN", "starting_structure": "a calculated one from the Open Quantum Materials Database"}, "values": {"plasma_frequency_eV": 5.98, "rms_fermi_velocity_1e5_m_per_s": 7.2, "resistivity_times_mean_free_path_1e-16_ohm_m2": 10.4, "spin_polarisation_of_current_percent": 43}, "ground_state": {"method": "r²SCAN", "program": "dft", "energy_above_hull_meV_per_atom": 15, "magnetic_order": "ferromagnetic"}, "notes_on_the_results": {"notes": ["The mean plasma frequency is 5.05 eV for the majority spin and 3.21 eV for the minority spin, which add in squares. In these sums the two spins have 0.23 and 0.13 states per eV and atom, with root-mean-square velocities of 7.68 and 6.32 × 10⁵ m/s. With one relaxation time, the current's spin polarisation is 43%, in favour of the majority spin."]}, "run_times": {"this_property": ["r²SCAN single point with band energies, 3 runs (4 atoms, 16×16×16 k-mesh, spin-polarised): from 36 s (bands at 56 k-points) to 63 s (bands at 320 k-points) on 4 vCPUs (Intel Xeon), summing to 2.3 min.", "BoltzTraP2, band interpolation and Boltzmann transport, 2 runs (4 atoms, 6 bands): 15 s (145 irreducible k-points) and 17 s (56 irreducible k-points) on 4 vCPUs (AMD EPYC).", "Together these used 11 vCPU-minutes."]}}